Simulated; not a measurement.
{"formula": "RbAu3Se2", "space_group": "P-3m1", "property": "Seebeck coefficient against doping and temperature", "of": {"carriers": "electrons"}, "method": {"name": "Boltzmann equation at a constant relaxation time, on r²SCAN's bands with spin–orbit coupling and without rVV10", "program": "The DFT code and BoltzTraP2 26.3.1", "known_error": "In our only tests with gaps over 1 eV in r²SCAN, on three oxides and TiCoSb, whose gaps reach 2.2 eV, it fell short of all 14 measured coefficients, typically by a third."}, "notes": ["BoltzTraP2 interpolated the bands from 165 k-points that symmetry leaves distinct, and misses further points near the edges by about 1 meV.", "Each mass is that of one parabolic band with as many electrons and the same conductivity or Seebeck coefficient.", "The values without an axis are for grains of all orientations side by side.", "While one sign of carrier conducts, the coefficient depends on how the relaxation time changes with energy, and not on its length. The second set of values has scattering in proportion to the density of states, which in doped crystals missed measurements by more, nearly always falling short, and sometimes had the wrong sign.", "Doping only moves the Fermi level in the static crystal's bands, which is crude at 10²¹ per cm³. Phonon drag and polarons are left out, and whether the crystal can be so doped or so heated isn't calculated.", "The remaining notes are on the crystal's structure and ground state.", "The gap in r²SCAN+rVV10 is typically 20 to 30% too narrow, by our tests.", "With spin–orbit coupling a gap in r²SCAN+rVV10 is usually too narrow, so it needn't be nearer the real one than the gap without."], "values": {"net_doping_per_cm3": [1e+18, 1e+19, 1e+20, 1e+21], "seebeck_coefficient_microvolt_per_K": {"300 K": [-436, -242, -87, -41], "600 K": [-539, -344, -173, -79], "900 K": [-617, -421, -239, -108]}, "seebeck_coefficient_with_scattering_by_density_of_states_microvolt_per_K": {"300 K": [-389, -202, -48, 4], "600 K": [-475, -279, -98, -7], "900 K": [-528, -331, -143, -21]}, "seebeck_coefficient_by_axis_microvolt_per_K": {"a": {"300 K": [-436, -242, -81, -37], "600 K": [-530, -334, -160, -75], "900 K": [-603, -407, -225, -105]}, "c": {"300 K": [-434, -244, -110, -49], "600 K": [-574, -380, -214, -86], "900 K": [-660, -463, -277, -113]}}, "conductivity_over_relaxation_time_1e18_per_ohm_m_s": {"300 K": [0.063, 0.62, 5.6, 50], "600 K": [0.058, 0.58, 5.6, 48], "900 K": [0.054, 0.54, 5.3, 44]}, "conductivity_over_relaxation_time_by_axis_1e18_per_ohm_m_s": {"a": {"300 K": [0.077, 0.76, 6.8, 48], "600 K": [0.07, 0.69, 6.4, 46], "900 K": [0.062, 0.61, 5.8, 43]}, "c": {"300 K": [0.033, 0.32, 3.2, 54], "600 K": [0.035, 0.35, 3.8, 51], "900 K": [0.04, 0.4, 4.2, 46]}}, "undoped_seebeck_coefficient_microvolt_per_K": {"900 K": -95}, "undoped_seebeck_coefficient_with_scattering_by_density_of_states_microvolt_per_K": {"900 K": -139}, "undoped_seebeck_coefficient_by_axis_microvolt_per_K": {"a": {"900 K": -41}, "c": {"900 K": -301}}, "undoped_conductivity_over_relaxation_time_1e18_per_ohm_m_s": {"900 K": 0.0014}, "undoped_conductivity_over_relaxation_time_by_axis_1e18_per_ohm_m_s": {"a": {"900 K": 0.0017}, "c": {"900 K": 0.00089}}, "undoped_carriers_of_each_sign_per_cm3": {"900 K": 1.5e+16}, "fermi_level_above_the_conduction_band_bottom_eV": {"300 K": [-0.07, 0.0, 0.11, 0.38], "600 K": [-0.19, -0.07, 0.08, 0.36], "900 K": [-0.34, -0.16, 0.04, 0.33]}, "conductivity_mass_in_electron_masses": {"300 K": [0.45, 0.46, 0.5, 0.57], "600 K": [0.49, 0.49, 0.51, 0.59], "900 K": [0.52, 0.52, 0.53, 0.64]}, "seebeck_mass_in_electron_masses": {"300 K": [0.64, 0.64, 0.65, 1.4], "600 K": [0.71, 0.72, 0.81, 1.4], "900 K": [0.87, 0.88, 0.96, 1.3]}, "highest_power_factor_over_relaxation_time_1e10_W_per_m_K2_s": {"300 K": 8.5, "600 K": 30, "900 K": 52}, "doping_at_that_power_factor_per_cm3": {"300 K": 1e+21, "600 K": 1e+21, "900 K": 8e+20}, "seebeck_coefficient_at_that_power_factor_microvolt_per_K": {"300 K": -41, "600 K": -79, "900 K": -117}, "with_a_coefficient_of_at_least_100_microvolt_per_K": {"highest_power_factor_over_relaxation_time_1e10_W_per_m_K2_s": {"300 K": 4.4, "600 K": 27}, "doping_at_that_power_factor_per_cm3": {"300 K": 3e+19, "600 K": 5e+20}, "seebeck_coefficient_at_that_power_factor_microvolt_per_K": {"300 K": -148, "600 K": -101}}, "gap_of_these_bands_eV": 1.34}, "structure": {"cell": {"a": 6.076, "c": 5.223}, "sites": [["Rb", "1a", 0, 0, 0], ["Au", "3f", 0.5, 0, 0.5], ["Se", "2d", "1/3", "2/3", 0.1691]], "relaxed_in": "r²SCAN+rVV10", "starting_structure": "a measured one from the Crystallography Open Database"}, "ground_state": {"method": "r²SCAN+rVV10", "program": "dft", "energy_above_hull_meV_per_atom": 24, "magnetic_order": "none"}, "notes_on_the_results": {"notes": ["The bands have a gap of 1.34 eV, against a gap of 1.57 eV without spin–orbit coupling.", "Within 0.3 eV of their bottom, the conduction bands have minima at a point near k = (0, 0, 0.1) (2 valleys) and at M (3 valleys, 0.17 eV higher). Here k is in the reciprocal axes of the conventional cell. Valleys with a barrier of under 15 meV between them count as one.", "The undoped values hang on the gap, and the coefficient above all on the assumption that electrons and holes have the same relaxation time. At 900 K they hold only for a perfect crystal, since a real one's defects can outnumber so few carriers. At 300 and 600 K the gap is too wide for the sums to give them.", "The highest power factor is sought among the dopings of 10¹⁷ to 10²¹ per cm³ that give the coefficient the carriers' own sign, and leave the Fermi level within 0.5 eV of the gap. At 300 and 600 K it is still rising at one of those limits. At 300 and 600 K its coefficient is under 100 μV/K in size, so the carriers' own conduction of heat would leave a poor thermoelectric."]}, "run_times": {"this_property": ["r²SCAN single point, 2 runs (6 atoms): 5 s (80 k-points) and 10 s (252 k-points) on 4 vCPUs (AMD EPYC).", "r²SCAN single point with band energies, 2 runs (6 atoms, 80 k-points): 10 s (bands at 16 k-points) and 11 s (bands at 53 k-points) on 4 vCPUs (AMD EPYC).", "r²SCAN+SOC single point with band energies, 3 runs (6 atoms, 80 k-points): from 11 s (bands at 122 k-points) to 19 s (bands at 46 k-points) on 16 vCPUs, summing to 46 s.", "BoltzTraP2, band interpolation and Boltzmann transport (6 atoms, 5 bands, 165 irreducible k-points): 6 s on 4 vCPUs (AMD EPYC).", "BoltzTraP2, band interpolation and search for valleys (6 atoms, 5 bands, 165 irreducible k-points): 4 s on 4 vCPUs (AMD EPYC).", "Together these used 15 vCPU-minutes."]}}